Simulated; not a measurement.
{"material": "amorphous C₉₅H₅ at 3.457 g/cm³", "family": "covalent amorphous films", "design": {"base": "C", "second": "H", "second_percent": 5, "third": null, "third_percent": 0, "fourth": null, "fourth_percent": 0, "packing": 102}, "nominal_atomic_percent": {"C": 95.0, "H": 5.0}, "method": "One cell of this glass, which learned potentials quenched from the melt and DFT then relaxed. One cell's values scatter about the glass's. Springs hindered gas molecules from forming while it was hot, and where there is Si they also hinder any O from bonding to C or H. The density is an input. So fast a quench leaves far more dangling bonds than a real film has, and the composition may really crystallise or unmix. VASP then calculated the cells in r²SCAN+rVV10 at one k-point, without spin. A cell counts as relaxed if no force is over 0.15 eV/Å. A learned potential proposes how the ions follow a strain or a field, and directions in which it slides are pinned. That can leave one cell's modulus a fifth too high. The moduli are Voigt's averages, an upper bound. Neighbours are counted within 0.4 Å of the sum of their covalent radii but not across four-membered rings, and their means are over the atoms other than hydrogen. The mean bond length averages each kind of bond's median, and leaves out bonds to hydrogen. The formation energy is from the elements' crystals and molecules, whose runs had their own cutoff and k-meshes, with no correction. The electrons' responses are plain r²SCAN's. The spectrum is of independent electrons on a finer mesh, with the empty bands raised by HSE06's shift. The index is at 633 nm, from ε∞ in a finite field, with that spectrum's dispersion. A defect's absorption can pull a cell's index below √ε∞.", "check_against_measurements": {"summary": "Against measurements on deposited films, at their measured densities, this method's mean error, and its root-mean-square error in a change, were: Young's modulus 15% high and 31% (9 cases, and 4 with no value); index 31% high and 76% (10 cases, and 7 with no value); dielectric constant κ 4% low and 23% (13 cases, and 1 with no value). Over amorphous materials of all sorts, they were 1% high and 2% for 50 bond lengths, and 1% high and 13% for 53 coordination numbers. The index did no better than predicting no change. No formation energy or thermal conductivity was compared.", "properties": {"Young's modulus": {"bar": "missed, with an error in a change of 31%, against a bar of 22% and 143% for predicting no change", "least_change_taken_as_resolved": "37%"}, "dielectric constant κ": {"bar": "missed, with an error in a change of 23%, against a bar of 15% and 40% for predicting no change", "least_change_taken_as_resolved": "27%"}, "mean bond length": {"bar": "missed, with an error in a change of 2.7% among films, against a bar of 2% and 22% for predicting no change", "least_change_taken_as_resolved": "4%"}, "mean coordination number": {"bar": "missed, with an error in a change of 13% (15% among films), against a bar of 10% and 69% for predicting no change", "least_change_taken_as_resolved": "17%"}}, "failed": {"refractive index": "an error in a change of 76%, against a bar of 3.5% and 18% for predicting no change"}}, "atoms_in_the_cell": {"C": 100, "H": 6}, "density_g_per_cm3": 3.457, "youngs_modulus_gpa": 1002.901, "mean_coordination": 3.93, "mean_bond_length_angstrom": 1.513, "formation_energy_ev_per_atom": 0.51, "pressure_gpa": 34.291, "bulk_modulus_gpa": 485.85, "shear_modulus_gpa": 433.795, "failures": [], "structure_from_the_learned_potential": {"cubic_cell_side_angstrom": 8.339, "positions_angstrom": {"C": [[5.553, 3.958, 2.962], [1.315, 3.721, 2.631], [5.682, 6.335, 8.296], [6.513, 3.376, 0.801], [3.365, 3.215, 0.844], [4.225, 4.543, 0.894], [7.351, 7.706, 4.691], [4.014, 4.057, 3.06], [4.908, 2.608, 7.392], [5.682, 4.394, 1.463], [3.853, 5.381, 6.908], [3.335, 6.627, 3.691], [4.178, 6.427, 5.871], [1.273, 5.923, 2.773], [1.716, 1.095, 2.656], [2.665, 3.422, 6.91], [1.433, 8.321, 4.752], [2.006, 2.54, 2.994], [6.296, 4.83, 4.144], [0.824, 0.385, 3.522], [6.233, 3.219, 7.713], [5.444, 7.102, 6.08], [4.519, 2.029, 5.075], [3.176, 7.557, 6.07], [4.585, 3.535, 5.344], [1.97, 6.006, 4.07], [7.301, 8.034, 8.306], [2.131, 3.603, 0.055], [3.315, 6.98, 0.139], [7.844, 7.416, 1.223], [1.203, 7.51, 7.506], [2.338, 5.638, 6.881], [5.439, 6.474, 2.498], [1.197, 6.844, 5.026], [8.29, 3.885, 2.306], [7.293, 1.301, 1.576], [7.903, 8.303, 3.469], [8.33, 4.998, 0.325], [6.484, 4.497, 6.781], [4.013, 2.022, 0.154], [0.646, 0.801, 5.629], [0.774, 1.348, 0.214], [6.238, 6.052, 6.888], [3.081, 0.404, 2.52], [3.194, 1.581, 5.323], [8.063, 6.405, 5.078], [5.024, 8.31, 1.191], [4.28, 5.783, 8.243], [3.017, 0.999, 7.816], [5.727, 7.912, 2.431], [5.581, 6.091, 3.973], [1.868, 4.442, 6.201], [7.111, 2.829, 5.064], [3.749, 4.407, 4.449], [4.069, 3.779, 6.706], [1.534, 5.038, 0.56], [3.495, 5.063, 2.054], [4.03, 1.572, 2.493], [3.678, 8.11, 7.339], [2.892, 0.227, 4.958], [6.831, 1.593, 6.054], [7.748, 5.153, 4.171], [7.68, 1.112, 0.148], [1.914, 6.895, 6.289], [4.23, 5.842, 4.53], [0.449, 4.061, 6.308], [1.398, 3.547, 4.09], [2.472, 2.086, 6.374], [6.133, 2.143, 1.615], [5.337, 1.453, 6.329], [7.159, 8.295, 2.249], [7.676, 0.297, 5.855], [3.91, 6.426, 2.344], [7.293, 2.177, 7.336], [4.841, 1.419, 1.251], [0.301, 2.758, 7.053], [0.837, 2.816, 0.137], [5.131, 8.304, 7.007], [1.697, 0.511, 8.103], [3.632, 7.62, 1.45], [5.914, 2.527, 3.02], [0.019, 3.767, 4.86], [1.088, 1.836, 6.268], [8.031, 3.666, 0.893], [4.992, 1.57, 3.698], [7.621, 5.957, 1.403], [2.269, 4.56, 4.732], [6.162, 5.774, 1.33], [1.988, 4.924, 1.98], [5.795, 7.853, 8.31], [7.964, 4.966, 7.123], [3.351, 2.843, 2.416], [8.213, 5.369, 2.724], [1.988, 6.273, 8.198], [5.919, 7.405, 4.682], [5.128, 0.046, 3.754], [8.048, 7.589, 7.131], [3.583, 8.069, 3.781], [7.671, 6.29, 6.56], [6.093, 3.945, 5.36]], "H": [[1.296, 1.155, 1.662], [7.691, 3.269, 2.927], [0.55, 7.656, 1.262], [1.348, 6.9, 2.331], [8.052, 1.826, 2.113], [6.843, 2.437, 3.929]]}}, "structure_relaxed_by_dft": {"cubic_cell_side_angstrom": 8.339, "positions_angstrom": {"C": [[5.554, 3.97, 2.96], [1.31, 3.721, 2.617], [5.682, 6.344, 8.295], [6.512, 3.385, 0.799], [3.362, 3.222, 0.848], [4.226, 4.548, 0.894], [7.35, 7.704, 4.688], [4.013, 4.058, 3.063], [4.906, 2.617, 7.394], [5.682, 4.407, 1.467], [3.859, 5.366, 6.908], [3.335, 6.62, 3.692], [4.177, 6.415, 5.868], [1.277, 5.922, 2.772], [1.725, 1.089, 2.66], [2.666, 3.411, 6.92], [1.433, 8.315, 4.752], [1.997, 2.539, 3.025], [6.293, 4.827, 4.141], [0.82, 0.381, 3.526], [6.23, 3.231, 7.71], [5.441, 7.101, 6.079], [4.522, 2.022, 5.079], [3.175, 7.548, 6.065], [4.59, 3.527, 5.347], [1.973, 6.003, 4.071], [7.292, 8.04, 8.304], [2.13, 3.608, 0.062], [3.316, 6.989, 0.129], [7.835, 7.424, 1.222], [1.195, 7.518, 7.509], [2.342, 5.632, 6.881], [5.437, 6.481, 2.49], [1.196, 6.835, 5.029], [8.289, 3.893, 2.308], [7.288, 1.31, 1.57], [7.895, 8.312, 3.472], [8.332, 4.996, 0.322], [6.49, 4.493, 6.783], [4.017, 2.033, 0.155], [0.648, 0.8, 5.632], [0.759, 1.346, 0.204], [6.241, 6.057, 6.895], [3.082, 0.401, 2.522], [3.187, 1.585, 5.299], [8.06, 6.405, 5.078], [5.023, 8.32, 1.19], [4.28, 5.784, 8.24], [3.008, 1.046, 7.749], [5.728, 7.917, 2.428], [5.578, 6.094, 3.968], [1.879, 4.427, 6.197], [7.114, 2.814, 5.065], [3.753, 4.406, 4.451], [4.071, 3.772, 6.707], [1.535, 5.03, 0.552], [3.49, 5.062, 2.053], [4.026, 1.576, 2.498], [3.67, 8.11, 7.328], [2.898, 0.219, 4.955], [6.827, 1.589, 6.064], [7.743, 5.16, 4.167], [7.667, 1.121, 0.138], [1.913, 6.891, 6.292], [4.229, 5.834, 4.528], [0.454, 4.048, 6.302], [1.402, 3.539, 4.079], [2.516, 2.008, 6.475], [6.128, 2.156, 1.604], [5.333, 1.455, 6.341], [7.157, 8.308, 2.244], [7.678, 0.296, 5.862], [3.903, 6.428, 2.338], [7.29, 2.185, 7.334], [4.835, 1.43, 1.25], [0.306, 2.754, 7.059], [0.824, 2.818, 0.146], [5.125, 8.309, 7.002], [1.68, 0.503, 8.107], [3.625, 7.632, 1.445], [5.914, 2.53, 3.005], [0.034, 3.765, 4.856], [1.105, 1.809, 6.299], [8.026, 3.667, 0.892], [5.002, 1.566, 3.699], [7.62, 5.965, 1.406], [2.273, 4.553, 4.727], [6.159, 5.787, 1.328], [1.98, 4.923, 1.974], [5.788, 7.857, 8.306], [7.96, 4.958, 7.112], [3.344, 2.848, 2.429], [8.211, 5.371, 2.722], [1.983, 6.268, 8.186], [5.916, 7.403, 4.678], [5.129, 0.044, 3.748], [8.044, 7.598, 7.124], [3.59, 8.063, 3.778], [7.667, 6.293, 6.56], [6.098, 3.941, 5.36]], "H": [[1.331, 1.133, 1.665], [7.666, 3.283, 2.917], [0.543, 7.668, 1.257], [1.355, 6.903, 2.332], [8.062, 1.83, 2.095], [6.894, 2.409, 4.002]]}}, "run_times": ["melt and quenches on learned NEPs in LAMMPS, and an anneal on PET-MAD-S 1.6, 6 runs (101 to 106 atoms): 7,143 to 7,584 s each on 4 vCPUs (AMD EPYC).", "r²SCAN+rVV10 relaxation in VASP, 6 runs (101 to 106 atoms): 232 to 1,018 s each on 16 vCPUs (AMD EPYC, Intel Xeon).", "r²SCAN response to a field in VASP (106 atoms): 2,094 s on 16 vCPUs (AMD EPYC).", "a step, with no result: 1,890 s on 16 vCPUs (Intel Xeon).", "r²SCAN+rVV10 elastic constants in VASP, 5 runs (101 to 106 atoms): 493 to 1,128 s each on 16 vCPUs (AMD EPYC, Intel Xeon).", "HSE06 levels in VASP, 4 runs (101 to 106 atoms): 135 to 406 s each on 16 vCPUs (AMD EPYC, Intel Xeon).", "r²SCAN optical spectrum in VASP, 4 runs (101 to 106 atoms): 332 to 709 s each on 16 vCPUs (AMD EPYC, Intel Xeon).", "r²SCAN response to a field in VASP, with no result, 3 runs: 28 to 1,668 s each on 16 vCPUs (AMD EPYC, Intel Xeon).", "r²SCAN+rVV10 elastic constants in VASP, with no result: 336 s on 16 vCPUs (AMD EPYC)."]}